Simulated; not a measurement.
{"formula": "KTaVO5", "space_group": "C2/c", "property": "band gap", "method": {"name": "HSE06, without phonons or spin–orbit coupling, but for the values that name the coupling", "program": "dft", "known_error": "In our tests on seven magnetic oxides of Ti or V, HSE06's gap was 0.9 to 2.2 eV wider than the measured one."}, "notes": ["Whether the gap is direct is judged in the zone of the magnetic cell, which is twice as large as the crystal's primitive cell and folds its bands.", "HSE06 can hold up moments and open a false gap in a compound that is really a metal, as many with one d electron or a mixed valence are.", "That is with the moments along c, and is only an estimate, since a magnet's band edges may be other states in the two methods.", "The remaining notes are on the crystal's structure and ground state.", "r²SCAN+U can choose the wrong magnetic order, or give one to a crystal that really has none.", "A U can give moments to a compound with one d electron that really has none, as it does the metal SrVO₃, and VO₂, whose ions really pair."], "values": {"band_gap_eV": 2.26, "gap_type": "indirect", "least_direct_gap_eV": 2.38, "band_gap_with_spin_orbit_eV": 2.26, "sizes_of_the_largest_moments_within_atomic_spheres_μB": {"V": 0.73}}, "structure": {"cell": {"a": 6.99, "b": 9.425, "c": 7.494, "beta": 114.16}, "sites": [["K", "4e", 0, 0.3277, 0.25], ["Ta", "4a", 0, 0, 0], ["V", "4e", 0, 0.6841, 0.25], ["O", "4e", 0, 0.0561, 0.25], ["O", "8f", 0.0804, 0.1962, 0.6071], ["O", "8f", 0.2, 0.4343, 0.904]], "relaxed_in": "r²SCAN+U (U = 1 eV on V)", "starting_structure": "a calculated one from the Alexandria database"}, "ground_state": {"method": "r²SCAN+U", "program": "dft", "energy_above_hull_meV_per_atom": 67, "band_gap_eV": 0.87, "band_gap_with_spin_orbit_eV": 0.87, "magnetic_order": "antiferromagnetic"}, "notes_on_the_results": {"notes": ["Spin–orbit coupling doesn't change the gap in r²SCAN+U on this structure, and so is taken not to change HSE06's."]}, "run_times": {"this_property": ["HSE06 single point with band energies (32 atoms, 20 k-points, bands at 10 k-points, spin-polarised): 4.3 min on 16 vCPUs (Intel Xeon)."]}}